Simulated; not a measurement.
{"formula": "FeCo5", "space_group": "P4/mmm", "property": "orbital make-up of the electronic states", "method": {"name": "r²SCAN, with Löwdin's projections of the states", "program": "our DFT code", "known_error": "In our tests on 61 crystals, our DFT code and VASP agreed within 0.05 eV on a centre and 1 point on a share nine times in ten, but another choice of orbitals often changes a share by 10 to 60% of itself, and typically moves a centre by 0.1 eV, or by 0.3 for an early metal's d and 0.7 for a metal's p."}, "notes": ["Our DFT code projects the states on free atoms' orbitals, made orthogonal by Löwdin's method, and our own script averages over energy, so counts and shares are approximate.", "A shell's centre is the mean energy of the middle 80% of its filled states, over all its element's atoms, and its marks are the means around their 10% and 90% points. Its count includes its share of the bonds, so a formally empty shell has one too.", "Energies are from the Fermi level, and states are counted down to −12 eV. A shell may have gaps between its marks, so its centre is a mean and needn't be a level. Weight in a distant band can pull a mark far out, and the centre too.", "Densities of states are of both spins, and are converged to about 5%, except beside narrow peaks and in dips. Those at the Fermi level are averaged over about 0.1 eV, so beside a steep edge they take in its tail.", "The rest of the states lies in shells that aren't named, such as most elements' outer s, or in no orbital, as between the atoms. Most metals' empty p shells aren't projected on, so their neighbours' counts and shares take in part of that weight.", "The remaining notes are on the crystal's structure and ground state.", "r²SCAN puts the magnetic metals Cr, Fe and Co too low in energy beside many of their compounds, so one that has been made can seem unstable, most of all where that element is among its competing phases.", "r²SCAN can give a metal moments that are too large, or that the real one lacks, and can choose the wrong order."], "caution": "The crystal's structure or ground state is in some doubt; see the notes after the results.", "values": {"filled_shells": {"Fe 3d": {"electrons_per_atom": 6.7, "centre_eV": -2.81, "lower_mark_eV": -4.9, "upper_mark_eV": -0.9}, "Co 3d": {"electrons_per_atom": 7.8, "centre_eV": -2.88, "lower_mark_eV": -5.0, "upper_mark_eV": -1.0}}, "states_at_the_fermi_level_per_eV_per_atom": 0.61, "mean_states_per_eV_per_atom_in_ranges_from_the_fermi_level": {"−1.5 to 0 eV": 1.01, "−0.3 to 0 eV": 0.61, "0 to 0.3 eV": 0.67, "0 to 1.5 eV": 1.02}, "shares_at_the_fermi_level_percent": {"Co 3d": 73, "Fe 3d": 12, "the rest": 15}, "states_at_the_fermi_level_per_eV_per_atom_of_its_element": {"Fe 3d": 0.45, "Co 3d": 0.54}}, "structure": {"cell": {"a": 2.479, "c": 10.73}, "sites": [["Fe", "1a", 0, 0, 0], ["Co", "1d", 0.5, 0.5, 0.5], ["Co", "2g", 0, 0, 0.3357], ["Co", "2h", 0.5, 0.5, 0.1751]], "relaxed_in": "r²SCAN", "starting_structure": "a calculated one from the Alexandria database"}, "ground_state": {"method": "r²SCAN", "program": "our DFT code", "energy_above_hull_meV_per_atom": 74, "magnetic_order": "ferromagnetic"}, "notes_on_the_results": {"notes": ["Within 1.5 eV of the Fermi level the density of states, per eV and atom and averaged over about 0.1 eV, is highest (1.84) at the lower end of that range. Within 1.5 eV of the Fermi level it is lowest (0.59) at −0.10 eV.", "The remaining notes are on the crystal's structure and ground state.", "Another structure of this formula, one from Alexandria in space group Cmmm, lies 14 meV per atom below the crystal."]}, "run_times": {"this_property": ["Our DFT code, r²SCAN single point with density of states (6 atoms, 784 k-points, 4,056-point k-mesh for the density of states, spin-polarised): 29 s on 16 vCPUs (AMD EPYC)."]}}